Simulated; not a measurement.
{"formula": "KGaP4O12", "space_group": "C2/m", "property": "refractive index and optical absorption", "method": {"name": "r²SCAN by independent particles, moved to HSE06's gap, without excitons, local fields, phonons or spin–orbit coupling", "program": "dft", "known_error": "In our tests on 54 crystals with direct gaps over 1.2 eV, it missed the refractive index measured below the gap by 3% on average, while Abbe numbers were about a quarter too high, and absorption near the edge was often only half the measured."}, "notes": ["The onsets share the error of HSE06's gap. In our tests on 19 crystals other than halides to which it gave over 6 eV, HSE06 missed the measured gap, mostly an edge of absorption, by 0.65 eV on average, and was usually too narrow.", "The remaining notes are on the crystal's structure and ground state.", "The gap in r²SCAN is typically 20 to 30% too narrow, by our tests."], "values": {"refractive_index_at_long_wavelengths": 1.53, "electronic_permittivity": 2.33, "refractive_index_at_589_nm": 1.53, "refractive_index_at_589_nm_by_polarisation": {"at 38° from a": 1.53, "along b": 1.53, "at 27° from c": 1.54}, "birefringence_at_long_wavelengths": 0.017, "birefringence_at_589_nm": 0.017, "abbe_number": 82, "onset_of_direct_absorption_at_1_per_μm_eV": 7.58, "onset_above_band_gap_eV": 0.78, "onset_of_direct_absorption_at_10_per_μm_eV": 8.75, "direct_absorption_at_589_nm_per_μm": 0, "efficiency_of_an_ideal_solar_cell_0.5_μm_thick_by_direct_absorption_percent": 0.0}, "structure": {"cell": {"a": 16.828, "b": 12.285, "c": 5.134, "beta": 101.08}, "sites": [["K", "4i", 0.0912, 0, 0.7429], ["Ga", "4e", 0.25, 0.25, 0], ["P", "8j", 0.0773, 0.2223, 0.1641], ["P", "8j", 0.1897, 0.3799, 0.4689], ["O", "4g", 0, 0.2851, 0], ["O", "4i", 0.3414, 0, 0.6086], ["O", "8j", 0.0539, 0.1229, 0.2881], ["O", "8j", 0.1081, 0.3149, 0.3821], ["O", "8j", 0.1381, 0.2124, 0.9841], ["O", "8j", 0.2164, 0.3743, 0.7628], ["O", "8j", 0.249, 0.152, 0.694]], "relaxed_in": "r²SCAN", "starting_structure": "a measured one from the Crystallography Open Database"}, "ground_state": {"method": "r²SCAN", "program": "dft", "energy_above_hull_meV_per_atom": 0, "magnetic_order": "none"}, "notes_on_the_results": {"notes": ["Every transition is moved up by 1.16 eV, which makes the least direct gap 6.80 eV, as in HSE06. That is also its band gap.", "The transition across r²SCAN's least direct gap, at Γ, is forbidden or nearly so: its Kane energy 2|p|²/m is under 0.01 eV. The first transition at that point whose mean Kane energy is 1 eV or more lies 1.72 eV higher.", "Direct absorption that is under 1 per μm, but can still matter in a thick piece, begins at the least direct gap of 6.80 eV.", "Some polarisation reaches 1 per μm at 7.44 eV, and at 7.89 eV all of them do, a spread of 0.45 eV. The first polarisation lies at 24° from c and the last at 31° from a, 86° apart.", "Up to 14 eV, the mean ε₂, smoothed, has a peak of 2.9 at 11.8 eV."]}, "run_times": {"this_property": ["HSE06 single point with band energies (36 atoms, 12 k-points, bands at 3 k-points): 35 s on 16 vCPUs (AMD EPYC).", "r²SCAN single point with independent-particle optics, 2 runs (36 atoms, 36 k-points): 17 s (1 k-point for the optics, 75 empty bands) and 4.1 min (118 empty bands) on 16 vCPUs (AMD EPYC).", "Together these used 80 vCPU-minutes."]}}